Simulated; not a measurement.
{"series": "A free film of a compound in the phase rutile (P4₂/mnm) with (110) faces, 4 layers of cations thick, in a 2×1 cell, at its crystal's own lattice, with 1 × (3 O replaced by 2 N) on each face of the cell", "what_changes": "the compound", "about": "These values are gathered from the members' own records, and the series may have further members that aren't given here. A pair of members is compared in the methods that have both. The methods disagree on it if two put it in opposite orders, each by more than any stated margin, and it's otherwise too close to tell if one is within that margin. Signs are counted likewise. A percentage is null where the mean size is within the margin. Agreement between methods doesn't show that they're right.", "quantities": [{"quantity": "the mean surface energy of its two faces, against free NH3 and H2O at 0 K, in J/m²", "methods_and_checks": ["Single points, in VASP unless another code is named, on r²SCAN+rVV10 structures that the learned potential PET-MAD searched, at 0 K with static nuclei. One-shot HSE06 is HSE06's energy and levels on r²SCAN+rVV10's orbitals, without self-consistency. It hasn't been checked against measurements. A search with twice the effort, from another seed, found a lower form, by over 0.02 J/m², in 3 of 34 films with an ending or moved ions that keep their phase. The largest gain was 0.09 J/m², or 8% of their mean surface energy. The records give the forms so found, but a film with no such start may have missed as much."], "members": [{"member": "TiO2", "r²SCAN+rVV10": 2.91, "r²SCAN": 2.646, "PBEsol": 2.374, "LDA": 2.747, "one-shot HSE06": 2.345, "HSE06": 2.367}, {"member": "SnO2", "r²SCAN+rVV10": 2.887, "r²SCAN": 2.647, "PBEsol": 2.299, "LDA": 2.626, "one-shot HSE06": 2.403}, {"member": "GeO2", "r²SCAN+rVV10": 2.955, "r²SCAN": 2.648, "PBEsol": 2.311, "LDA": 2.75, "one-shot HSE06": 2.344}], "agreement": {"margin": 0.02, "all methods": {"on_each_member's_sign": {"agree": 3, "disagree": 0}, "on_each_pair's_order": {"agree": 0, "disagree": 3}}, "r²SCAN against r²SCAN+rVV10": {"on_each_member's_sign": {"agree": 3, "disagree": 0}, "on_each_pair's_order": {"agree": 0, "disagree": 0, "too_close_to_tell": 3}, "mean_difference": -0.27, "mean_absolute_difference_as_percent_of_the_mean_size": 9.3, "mean_absolute_difference_in_changes_between_members_as_percent_of_their_mean_size": 98.5}, "PBEsol against r²SCAN+rVV10": {"on_each_member's_sign": {"agree": 3, "disagree": 0}, "on_each_pair's_order": {"agree": 1, "disagree": 1, "too_close_to_tell": 1}, "mean_difference": -0.589, "mean_absolute_difference_as_percent_of_the_mean_size": 20.2, "mean_absolute_difference_in_changes_between_members_as_percent_of_their_mean_size": 158.8}, "LDA against r²SCAN+rVV10": {"on_each_member's_sign": {"agree": 3, "disagree": 0}, "on_each_pair's_order": {"agree": 2, "disagree": 0, "too_close_to_tell": 1}, "mean_difference": -0.21, "mean_absolute_difference_as_percent_of_the_mean_size": 7.2, "mean_absolute_difference_in_changes_between_members_as_percent_of_their_mean_size": 144.1}, "one-shot HSE06 against r²SCAN+rVV10": {"on_each_member's_sign": {"agree": 3, "disagree": 0}, "on_each_pair's_order": {"agree": 0, "disagree": 2, "too_close_to_tell": 1}, "mean_difference": -0.553, "mean_absolute_difference_as_percent_of_the_mean_size": 19.0, "mean_absolute_difference_in_changes_between_members_as_percent_of_their_mean_size": 186.8}}}, {"quantity": "the film's energy over the compound's usual crystal, against free NH3 and H2O at 0 K, in meV per cation", "methods_and_checks": ["Single points, in VASP unless another code is named, on r²SCAN+rVV10 structures that the learned potential PET-MAD searched, at 0 K with static nuclei. One-shot HSE06 is HSE06's energy and levels on r²SCAN+rVV10's orbitals, without self-consistency. It hasn't been checked against measurements. A search with twice the effort, from another seed, found a lower form, by over 0.02 J/m², in 3 of 34 films with an ending or moved ions that keep their phase. The largest gain was 0.09 J/m², or 8% of their mean surface energy. The records give the forms so found, but a film with no such start may have missed as much."], "members": [{"member": "TiO2", "r²SCAN+rVV10": 868.6, "r²SCAN": 789.7, "PBEsol": 708.7, "LDA": 819.8, "one-shot HSE06": 699.9, "HSE06": 706.5}, {"member": "SnO2", "r²SCAN+rVV10": 968.2, "r²SCAN": 887.7, "PBEsol": 770.9, "LDA": 880.6, "one-shot HSE06": 805.7}, {"member": "GeO2", "r²SCAN+rVV10": 825.5, "r²SCAN": 739.7, "PBEsol": 645.7, "LDA": 768.3, "one-shot HSE06": 655.0}], "agreement": {"margin": 3.0, "all methods": {"on_each_member's_sign": {"agree": 3, "disagree": 0}, "on_each_pair's_order": {"agree": 3, "disagree": 0}}, "r²SCAN against r²SCAN+rVV10": {"on_each_member's_sign": {"agree": 3, "disagree": 0}, "on_each_pair's_order": {"agree": 3, "disagree": 0}, "mean_difference": -81.7, "mean_absolute_difference_as_percent_of_the_mean_size": 9.2, "mean_absolute_difference_in_changes_between_members_as_percent_of_their_mean_size": 4.8}, "PBEsol against r²SCAN+rVV10": {"on_each_member's_sign": {"agree": 3, "disagree": 0}, "on_each_pair's_order": {"agree": 3, "disagree": 0}, "mean_difference": -179.0, "mean_absolute_difference_as_percent_of_the_mean_size": 20.2, "mean_absolute_difference_in_changes_between_members_as_percent_of_their_mean_size": 26.2}, "LDA against r²SCAN+rVV10": {"on_each_member's_sign": {"agree": 3, "disagree": 0}, "on_each_pair's_order": {"agree": 3, "disagree": 0}, "mean_difference": -64.5, "mean_absolute_difference_as_percent_of_the_mean_size": 7.3, "mean_absolute_difference_in_changes_between_members_as_percent_of_their_mean_size": 27.2}, "one-shot HSE06 against r²SCAN+rVV10": {"on_each_member's_sign": {"agree": 3, "disagree": 0}, "on_each_pair's_order": {"agree": 3, "disagree": 0}, "mean_difference": -167.0, "mean_absolute_difference_as_percent_of_the_mean_size": 18.8, "mean_absolute_difference_in_changes_between_members_as_percent_of_their_mean_size": 5.6}}}, {"quantity": "the film's gap, in eV", "methods_and_checks": ["Single points, in VASP unless another code is named, on r²SCAN+rVV10 structures that the learned potential PET-MAD searched, at 0 K with static nuclei. One-shot HSE06 is HSE06's energy and levels on r²SCAN+rVV10's orbitals, without self-consistency. The crystals' ionisation energies in HSE06, one-shot or self-consistent, against 9 from photoemission on oxides and GaN: 7% off on average (our mark is 10%), and 3 are too large in size; the changes between them are 71% off (mark 50%), and 24 of 27 go the right way. This missed our marks. A search with twice the effort, from another seed, found a lower form, by over 0.02 J/m², in 3 of 34 films with an ending or moved ions that keep their phase. The largest gain was 0.09 J/m², or 8% of their mean surface energy. The records give the forms so found, but a film with no such start may have missed as much. One-shot gaps are wider than self-consistent ones by 10% in TiO2, 32% in CeO2, and within 5% of them in our other compounds that had both."], "members": [{"member": "TiO2", "r²SCAN+rVV10": 2.24, "one-shot HSE06": 3.72, "HSE06": 3.32}, {"member": "SnO2", "r²SCAN+rVV10": 0.56, "one-shot HSE06": 1.48}, {"member": "GeO2", "r²SCAN+rVV10": 0.97, "one-shot HSE06": 2.06}], "agreement": {"margin": 0.05, "all methods": {"on_each_member's_sign": {"agree": 3, "disagree": 0}, "on_each_pair's_order": {"agree": 3, "disagree": 0}}, "one-shot HSE06 against r²SCAN+rVV10": {"on_each_member's_sign": {"agree": 3, "disagree": 0}, "on_each_pair's_order": {"agree": 3, "disagree": 0}, "mean_difference": 1.16, "mean_absolute_difference_as_percent_of_the_mean_size": 92.6, "mean_absolute_difference_in_changes_between_members_as_percent_of_their_mean_size": 33.3}}}, {"quantity": "the crystal's ionisation energy through the film's faces, as their mean, in eV", "methods_and_checks": ["Single points, in VASP unless another code is named, on r²SCAN+rVV10 structures that the learned potential PET-MAD searched, at 0 K with static nuclei. One-shot HSE06 is HSE06's energy and levels on r²SCAN+rVV10's orbitals, without self-consistency. The crystals' ionisation energies in HSE06, one-shot or self-consistent, against 9 from photoemission on oxides and GaN: 7% off on average (our mark is 10%), and 3 are too large in size; the changes between them are 71% off (mark 50%), and 24 of 27 go the right way. This missed our marks. A search with twice the effort, from another seed, found a lower form, by over 0.02 J/m², in 3 of 34 films with an ending or moved ions that keep their phase. The largest gain was 0.09 J/m², or 8% of their mean surface energy. The records give the forms so found, but a film with no such start may have missed as much. One-shot gaps are wider than self-consistent ones by 10% in TiO2, 32% in CeO2, and within 5% of them in our other compounds that had both."], "members": [{"member": "TiO2", "r²SCAN+rVV10": 6.56, "one-shot HSE06": 7.23, "HSE06": 7.21}, {"member": "SnO2", "r²SCAN+rVV10": 7.79, "one-shot HSE06": 8.65}, {"member": "GeO2", "r²SCAN+rVV10": 8.17, "one-shot HSE06": 9.07}], "agreement": {"margin": 0.05, "all methods": {"on_each_member's_sign": {"agree": 3, "disagree": 0}, "on_each_pair's_order": {"agree": 3, "disagree": 0}}, "one-shot HSE06 against r²SCAN+rVV10": {"on_each_member's_sign": {"agree": 3, "disagree": 0}, "on_each_pair's_order": {"agree": 3, "disagree": 0}, "mean_difference": 0.81, "mean_absolute_difference_as_percent_of_the_mean_size": 10.8, "mean_absolute_difference_in_changes_between_members_as_percent_of_their_mean_size": 14.3}}}, {"quantity": "the energy of the change from the bare film, against free NH3 and H2O at 0 K, in eV for each (3 O replaced by 2 N)", "methods_and_checks": ["Single points, in VASP unless another code is named, on r²SCAN+rVV10 structures that the learned potential PET-MAD searched, at 0 K with static nuclei. One-shot HSE06 is HSE06's energy and levels on r²SCAN+rVV10's orbitals, without self-consistency. It hasn't been checked against measurements. A search with twice the effort, from another seed, found a lower form, by over 0.02 J/m², in 3 of 34 films with an ending or moved ions that keep their phase. The largest gain was 0.09 J/m², or 8% of their mean surface energy. The records give the forms so found, but a film with no such start may have missed as much."], "members": [{"member": "TiO2", "r²SCAN+rVV10": 4.958, "r²SCAN": 4.892, "PBEsol": 4.42, "LDA": 4.718, "one-shot HSE06": 4.494, "HSE06": 4.512}, {"member": "SnO2", "r²SCAN+rVV10": 3.679, "r²SCAN": 3.604, "PBEsol": 3.118, "LDA": 3.434, "one-shot HSE06": 3.185}, {"member": "GeO2", "r²SCAN+rVV10": 3.424, "r²SCAN": 3.332, "PBEsol": 2.932, "LDA": 3.294, "one-shot HSE06": 2.944}], "agreement": {"margin": 0.03, "all methods": {"on_each_member's_sign": {"agree": 3, "disagree": 0}, "on_each_pair's_order": {"agree": 3, "disagree": 0}}, "r²SCAN against r²SCAN+rVV10": {"on_each_member's_sign": {"agree": 3, "disagree": 0}, "on_each_pair's_order": {"agree": 3, "disagree": 0}, "mean_difference": -0.0777, "mean_absolute_difference_as_percent_of_the_mean_size": 1.9, "mean_absolute_difference_in_changes_between_members_as_percent_of_their_mean_size": 1.7}, "PBEsol against r²SCAN+rVV10": {"on_each_member's_sign": {"agree": 3, "disagree": 0}, "on_each_pair's_order": {"agree": 3, "disagree": 0}, "mean_difference": -0.53, "mean_absolute_difference_as_percent_of_the_mean_size": 13.2, "mean_absolute_difference_in_changes_between_members_as_percent_of_their_mean_size": 4.5}, "LDA against r²SCAN+rVV10": {"on_each_member's_sign": {"agree": 3, "disagree": 0}, "on_each_pair's_order": {"agree": 3, "disagree": 0}, "mean_difference": -0.205, "mean_absolute_difference_as_percent_of_the_mean_size": 5.1, "mean_absolute_difference_in_changes_between_members_as_percent_of_their_mean_size": 7.5}, "one-shot HSE06 against r²SCAN+rVV10": {"on_each_member's_sign": {"agree": 3, "disagree": 0}, "on_each_pair's_order": {"agree": 3, "disagree": 0}, "mean_difference": -0.479, "mean_absolute_difference_as_percent_of_the_mean_size": 11.9, "mean_absolute_difference_in_changes_between_members_as_percent_of_their_mean_size": 2.0}}}, {"quantity": "the mean surface stress, in N/m", "methods_and_checks": ["Single points, in VASP unless another code is named, on r²SCAN+rVV10 structures that the learned potential PET-MAD searched, at 0 K with static nuclei. One-shot HSE06 is HSE06's energy and levels on r²SCAN+rVV10's orbitals, without self-consistency. It hasn't been checked against measurements. A search with twice the effort, from another seed, found a lower form, by over 0.02 J/m², in 3 of 34 films with an ending or moved ions that keep their phase. The largest gain was 0.09 J/m², or 8% of their mean surface energy. The records give the forms so found, but a film with no such start may have missed as much."], "members": [{"member": "TiO2", "r²SCAN+rVV10": 0.46}, {"member": "SnO2", "r²SCAN+rVV10": 0.88}, {"member": "GeO2", "r²SCAN+rVV10": 1.52}]}]}